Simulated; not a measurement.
{"formula": "ZrN", "space_group": "Fm-3m", "property": "electron–phonon coupling and superconductivity", "method": {"name": "Harmonic phonons and their coupling to the electrons by linear response in r²SCAN, without spin–orbit coupling, and then the isotropic Eliashberg equations, with an assumed μ* of 0.13, the conventional value (arXiv:cond-mat/9604124), which we take at the phonons' root mean square energy", "program": "dft", "known_error": "In our tests on 39 superconductors it gave 0.3 to 5.5 times the measured transition temperature, and typically 1.3 times, on 20 its λ was typically 1.5 times the value inferred from experiment, and a few metals that hardly superconduct, or don't, got transitions of up to 12 K."}, "notes": ["The mesh of phonons stands for a supercell 13 Å wide. The electrons' smearing of 0.4 eV, with which the phonons were calculated, can hide a weak charge-density wave.", "Our own script gets the gap at 0 K, which is Δ and not 2Δ, from the isotropic transition by Mitrović's fit, the coherence length from that gap, and the penetration depth from λ and the plasma energy, as means over directions for a crystal without defects."], "caution": "The crystal's structure or ground state is in some doubt; see the notes after the results.", "values": {"electron_phonon_coupling_lambda": 0.84, "lambda_by_the_element_that_moves": {"Zr": 0.57, "N": 0.28}, "three_lowest_branches_share_of_lambda_percent": 68, "most_strongly_coupled_share_of_the_zone_that_gives_half_of_lambda_percent": 37, "superconducting_temperature_K": 14, "superconducting_temperature_at_other_mu_star_K": {"0.10": 17, "0.16": 10}, "superconducting_temperature_anisotropic_K": 14, "superconducting_temperature_by_mcmillans_formula_K": 15, "superconducting_temperature_by_allen_and_dynes_formula_K": 15, "superconducting_gap_meV": 2.2, "gap_spread_percent": 46, "london_penetration_depth_nm": 30, "coherence_length_nm": 56, "sommerfeld_coefficient_with_phonon_enhancement_mJ_per_K2_per_mol_of_formula_units": 2.8, "states_of_both_spins_at_fermi_level_per_eV_per_atom": 0.32, "plasma_energy_eV": 8.9, "root_mean_square_fermi_speed_1e6_m_per_s": 1.06, "coupling_weighted_logarithmic_mean_phonon_energy_meV": 29, "coupling_weighted_root_mean_square_phonon_energy_meV": 38, "lambda_times_mean_square_phonon_energy_meV2": 1200, "phonon_energy_below_which_half_of_lambda_lies_meV": 25, "highest_phonon_energy_meV": 63}, "measured": ["The measured resistivity is 12 μΩ cm, at 300 K, by electronic transport measurements, on a single-crystal film (Mei et al., Journal of Vacuum Science and Technology A, 2013).", "The measured electron–phonon coupling is 0.627, by McMillan's formula from the critical temperature (assessed by Chen et al., arXiv:cond-mat/0401163, 2004).", "The measured superconducting critical temperature is 10 K (quoted by Chen et al., arXiv:cond-mat/0401163, 2004).", "A measured resistivity includes scattering by defects, and in a magnet by spins.", "The coupling isn't measured directly. It is fitted to a tunnelling spectrum, or worked out from the critical temperature with an assumed Coulomb repulsion.", "Measured: Sommerfeld coefficient 1.33 mJ/(K²·mol of atoms) (B1, low-temperature specific heat).", "Measured: Sommerfeld coefficient 1.33 mJ/(K²·mol of atoms) (nearly stoichiometric composition).", "Measured: electron–phonon coupling constant 0.67.", "Measured: electron–phonon coupling constant 0.6266 (by McMillan's formula).", "Measured on ZrN (Fm-3m): plasma energy 7.66 eV (film, 295 K, Drude-Lorentz fit to published optical spectra).", "Measured on ZrN (Fm-3m): plasma energy 8.07 eV (film, 295 K, Drude-Lorentz fit to published optical spectra).", "Measured: superconducting temperature 9.05 K.", "Measured: superconducting temperature 9.45 K.", "Measured: superconducting temperature 9.8 K (B1 (NaCl), maximum reported, may be off-stoichiometric)."], "structure": {"cell": {"a": 4.586}, "sites": [["Zr", "4a", 0, 0, 0], ["N", "4b", 0.5, 0.5, 0.5]], "relaxed_in": "r²SCAN", "starting_structure": "a measured one from the Crystallography Open Database"}, "ground_state": {"method": "r²SCAN", "program": "dft", "energy_above_hull_meV_per_atom": 0, "magnetic_order": "none"}, "notes_on_the_results": {"notes": ["The anisotropic transition temperature is from equations that let the gap vary over the Fermi surface, and follow the density of states away from the Fermi level. At a quarter of that temperature, the middle 90% of the states at the Fermi level have gaps of 1.59 to 2.61 meV, a spread of 46% of their mean.", "With an eighth of the points on the mesh for the Fermi surface, λ comes out 1% higher, and the transition 0.5 K higher. The full mesh's density of states is within 3% of the converged one. The phonons' own mesh wasn't refined.", "The remaining notes are on the crystal's structure and ground state.", "Learned potentials relaxed some other structures of this formula and put them higher, and DFT didn't calculate them, so one may still be lower."]}, "run_times": {"this_property": ["r²SCAN single point (2 atoms, 7×7×7 k-mesh): 1 s on 4 vCPUs (AMD EPYC).", "r²SCAN relaxation, 2 runs (2 atoms, 2 steps): 3 s (15×15×15 k-mesh) and 5 s (20×20×20 k-mesh) on 4 vCPUs (AMD EPYC).", "r²SCAN DFPT electron–phonon coupling with its ground state, Boltzmann resistivity and Eliashberg equations (2 atoms, 12×12×12 k-mesh, 4×4×4 q-mesh, 30×30×30 fine k- and q-mesh): 4.8 min on 16 vCPUs (AMD EPYC).", "Together these used 77 vCPU-minutes."]}}